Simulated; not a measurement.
{"what": "Modifying a surface, as before an etch: added HF, on GaN(10-10), with one F on each top Ga and one H on each top N", "coverage": "2 HF molecules in the cell, which is 2.0 per nm², or 1/3 for each (1×1) cell of the unreconstructed face", "series": "The coverage changes, through 1, 2, 4, 6 and 8 in the cell.", "method": "Plane-wave PAW DFT in our DFT code, with a smooth cutoff centred on 570 eV, a Γ-centred 2×2 mesh, a dipole correction, and Gaussian smearing of 0.02 eV, extrapolated to zero. Slabs and gases were relaxed in r²SCAN+rVV10. RPBE, rev-vdW-DF2 and HSE06 are single points on the r²SCAN+rVV10 structures and lattice, and of those only rev-vdW-DF2 has dispersion. The cell keeps the untreated lattice, so a modified layer can be strained. Energies have no zero-point, thermal or spin–orbit terms, and none is a barrier. Each slab's energy had a search for lower electronic states, spin-polarised ones included (a lighter one in HSE06). Each gas is the lowest of a few shapes, in each functional's own lowest spin, which needn't be the measured ground state.", "starting_surface": "Ga₄₈F₁₂H₁₂N₄₈, over 98.6 Å². The slab was cut from the bulk crystal, with 4 bilayers and the same ending on its back. That and the lowest 2 bilayers are held. The best arrangements from annealing with the learned potential PET-MAD-S were at most 0.01 eV lower in DFT.", "search": "Basin hopping with short anneals, on the learned potentials PET-MAD-XS and PET-MAD-S (1.6), which have no spin, tried 5,173 structures, with the added atoms on the surface, in its bonds and beneath it. The lowest structures on like materials and at a neighbouring coverage (after a further search) were also tried here, first on a learned potential. The structure shown was missed by this coverage's own search, and found by a further search from a neighbouring coverage's lowest. The surface's own atoms could move, but none was added or lost. A structure didn't count if a molecule had come off (but for a hydride that hydrogen bonds hold), if two like added atoms had bonded, if one lay among the held atoms, or if it stood over 6 Å above the starting top. DFT calculated 17 of them and relaxed 15, with PET-MAD-S choosing the optimiser's steps. The lowest in this cell needn't be the real surface's form, nor one that it can reach.", "known_errors": "This surface's values haven't been checked against measurements. On elemental metals, r²SCAN+rVV10 overbound 14 measured adatoms by a mean 12% of their bonds (0.41 eV), and RPBE erred by 5%. Against nine measured enthalpies of reactions among main-group gases, the bare electronic energies were off by a mean 2% (0.16 eV) in r²SCAN+rVV10, 8% in RPBE, 5% in rev-vdW-DF2 and 2% in HSE06. Against four of tungsten's fluorides, which also lack spin–orbit coupling, r²SCAN+rVV10 overbound by a mean 7% (0.9 eV). Removal energies haven't been checked against measurements, and aren't etch rates. They can jump by several eV between coverages, with how well the hole heals. Of about 1,600 whose remaining atoms another calculation also reached, a fifth were over 10% lower with the rest in its lowest known form. RPBE's removal energies can be far below the others'. In one test each on Si, TiN and HfO₂, relaxing the slabs in RPBE at its own volume raised them by 1, 5 and 19% (up to 0.65 eV), which closed under a fifth of that difference. A second search, twice as hard and from another seed, ended over 0.05 eV a cell above or below the first in 3 of 78 plain overlayers, and in 33 of 76 rebuilt layers. Those 33 differed by a median 3% of the mean reaction energy (0.04 eV), and four by over 10%. On the same structures and one k-point, VASP differed from our DFT code by a mean 0.7% in both 173 reaction energies (0.01 eV) and 100 removal energies (0.03 eV). Lower structures can still have been missed. A rebuilt layer's shift of levels depends on the structure that its search ended in, which all the methods share. In 76 such layers a second search moved it by a mean 22% (0.24 eV) in r²SCAN+rVV10, and by up to 2 eV, with a change of sign. It moved 78 plain overlayers' shifts by a mean 4%, and seven of those by 0.05 to 0.5 eV.", "lowest_structure_in_r²SCAN+rVV10": "Back bonds broken in the cell: 3 (1 of them to the starting surface's bridging OH, NHₓ or F). Added atoms that lie beneath a neighbour, other than H on N, O or a halogen: 0. Atoms other than H, N, O, S and halogens that lie over 1.2 Å from the starting places that they best match: 1 Ga (up to 3.0 Å; 1 lifted by over 1.5 Å, and at most 1.8). Still whole: 0 of the 2 HF. New bonds among the surface's own atoms: 1 Ga–N.", "reaction_energies_eV (negative is downhill)": [{"reaction": "HF(g) → HF(surface, split or whole)", "mean_from_the_starting_surface": {"r²SCAN+rVV10": -0.73, "RPBE": -0.29, "rev-vdW-DF2": -0.59, "HSE06": -0.49}, "methods_on_its_sign": "they agree", "mean_from_1_to_2_in_the_cell": {"r²SCAN+rVV10": -0.84, "RPBE": -0.4, "rev-vdW-DF2": -0.67, "HSE06": -0.57}}], "taking_off_an_atom": {"about": "The energy to take one atom of the surface into the gas, alone or with ligands from within 5 Å. PET-MAD-S ranked up to 12 unlike atoms that have enough within that reach, mostly with only their own and the nearest others, and DFT relaxed what the easiest of those left behind. That had no further search, so each value is an upper bound on its reaction's energy in this cell. A lone atom was taken from a modified site. Bonds and moves are net changes, since a like atom can drop into the hole. Only these products were tried.", "from_this_surface": [{"leaves_as": "GaF₃(g)", "its_unpaired_electrons_in_r²SCAN+rVV10": 0, "energy_eV": {"r²SCAN+rVV10": 2.89, "RPBE": 1.45, "rev-vdW-DF2": 2.46, "HSE06": 2.17}, "methods_on_the_sign": "they agree", "bonds_cut": {"Ga–N": 1}, "its_ligands": "It had 3 of its 3 ligands already.", "atoms_tried": 8, "largest_move_of_the_rest_Å": 0.15}, {"leaves_as": "NH₃(g)", "its_unpaired_electrons_in_r²SCAN+rVV10": 0, "energy_eV": {"r²SCAN+rVV10": 2.92, "RPBE": 1.84, "rev-vdW-DF2": 2.62, "HSE06": 2.57}, "methods_on_the_sign": "they agree", "bonds_cut": {"Ga–N": 2, "N–H": 1}, "net_bonds_gained_by_the_rest": {"Ga–F": 1}, "its_ligands": "It had 2 of its 3 ligands, and took 1 from other atoms.", "atoms_tried": 5, "largest_move_of_the_rest_Å": 2.93}]}, "the_modified_layer": {"about": "All in r²SCAN+rVV10, as means over each group. For the surface's own atoms, two numbers are the values before and after the modification. Bonds are judged by distance. A back bond joins two of the starting surface's atoms, other than H and terminal groups, and counts as broken once it's 25% longer or another atom has gone into it. ICOHP (more negative for a stronger covalent bond, and not a bond energy) and the bond order ICOBI come from our DFT code's own, still provisional projection, and compare only between bonds of the same elements. Bader's charges are left out where their basins are in doubt. Löwdin's depend on the projection, and show only trends.", "added_atoms": [{"atoms": "2 F, bonded to 1 Ga", "height_over_those_Å": 0.69, "Bader_charge_e": -0.73, "Löwdin_charge_e": -0.49, "F–Ga": {"length_Å": 1.749, "ICOHP_eV": -7.07, "ICOBI": 0.67}}, {"atoms": "2 H, bonded to 1 N", "height_over_those_Å": 0.52, "Bader_charge_e": 0.42, "Löwdin_charge_e": 0.31, "H–N": {"length_Å": 1.022, "ICOHP_eV": -9.35, "ICOBI": 0.83}}], "lowest_and_highest_added_atom_over_the_starting_top_Å": [-1.94, 0.86], "mean_distance_to_the_nearest_like_added_atom_Å": {"F": 3.08, "H": 2.07}, "the_surface's_atoms": [{"atoms": "1 lifted Ga, bonded to 2 F of the added atoms", "rise_Å": 1.77, "Bader_charge_e": [1.8, 2.03], "change_of_Löwdin_charge_e": 0.31, "back_bonds_an_atom": {"before": 3.0, "kept": 0.0, "broken": 3.0, "new": {"N": 1.0}}}, {"atoms": "2 N, bonded to 1 H of the added atoms", "rise_Å": 0.06, "Bader_charge_e": [-1.59, -1.45], "change_of_Löwdin_charge_e": 0.06, "back_bonds_an_atom": {"before": 3.5, "kept": 2.5, "broken": 1.0}, "kept_back_bonds": {"to": "Ga", "length_Å": [1.937, 1.949], "ICOHP_eV": [-5.71, -5.52], "ICOBI": [0.664, 0.636]}}], "broken_back_bonds_in_the_cell": 3}, "levels_eV": {"about": "The edges are the highest filled and lowest empty levels on the mesh, from the vacuum over the top face. The whole slab's are often states of its untreated back, so the upper half's take only levels with a third or more of their weight above about the starting slab's middle, and can jump by 1 eV or more as a level crosses that share. They are a thin slab's, which may be surface states, and aren't the bulk's ionisation energy or electron affinity.", "edges": {"r²SCAN+rVV10": {"before": {"whole_slab": [-8.07, -5.13], "upper_half": [-8.07, -5.13]}, "after": {"whole_slab": [-8.57, -5.59], "upper_half": [-8.57, -5.59]}}, "HSE06": {"before": {"whole_slab": [-8.68, -4.83], "upper_half": [-8.68, -4.83]}, "after": {"whole_slab": [-9.2, -5.31], "upper_half": [-9.2, -5.31]}}}, "rise_of_the_vacuum_level_over_the_held_atoms'_potential": {"r²SCAN+rVV10": 0.5, "RPBE": 0.49, "rev-vdW-DF2": 0.48, "HSE06": 0.52}}, "other_structures": {"others_that_r²SCAN+rVV10_relaxed_to_within_0.01_to_0.2_eV_a_cell": 0, "some_with_other_sites_or_bonds (which needn't be the next lowest)": [{"r²SCAN+rVV10_energy_above_this_one_eV_a_cell": 0.22, "added_atoms": "2 F bonded to 1 H; 2 H bonded to 1 F. Broken bonds of the surface's own: 0."}, {"r²SCAN+rVV10_energy_above_this_one_eV_a_cell": 0.56, "added_atoms": "2 H bonded to 1 F; 1 F bonded to 1 H; 1 F bonded to 2 Ga. Broken bonds of the surface's own: 0."}, {"r²SCAN+rVV10_energy_above_this_one_eV_a_cell": 0.92, "added_atoms": "1 F bonded to 1 Ga; 1 F bonded to 1 H; 1 H bonded to 1 F; 1 H bonded to 1 N. Broken bonds of the surface's own: 1."}]}, "structure": {"about": "Relaxed in r²SCAN+rVV10, in Cartesian Å, and without its 72 deepest atoms.", "cell": [[10.845, 0.0, 0.0], [-4.937, 9.095, 0.0], [0.0, 0.0, 32.0]], "added": ["F 2.99 1.26 15.20", "F 5.70 2.74 15.19", "H 2.38 5.60 13.31", "H 2.33 3.74 12.40"], "others": ["Ga 4.12 2.40 14.51", "F 6.10 5.46 14.38", "F 0.48 2.40 14.37", "F 0.81 8.49 14.33", "F 8.62 0.75 14.31", "F -1.88 6.82 14.31", "F 3.27 3.97 14.06", "H 7.08 3.46 13.71", "H 1.62 0.50 13.71", "H 1.63 6.98 13.70", "H -0.94 5.05 13.69", "H 4.66 8.08 13.69", "N 1.94 6.42 12.89", "Ga 5.81 6.08 12.76", "Ga 0.11 2.99 12.76", "Ga -2.28 7.56 12.76", "Ga 8.21 1.48 12.76", "N 1.72 0.15 12.74", "N 7.31 3.19 12.74", "N -0.75 4.71 12.74", "N 4.83 7.75 12.73", "Ga 5.40 0.05 12.71", "N 4.48 1.73 12.71", "H 3.97 4.63 12.40", "Ga 0.30 6.08 11.87", "Ga 3.12 7.61 11.87", "Ga 8.36 4.56 11.87", "Ga 0.00 0.02 11.87", "Ga 5.61 3.01 11.84", "Ga 2.80 1.48 11.84", "N -3.37 6.27 11.81", "N 9.89 1.70 11.81", "N 7.11 0.20 11.81", "N -0.60 7.79 11.81", "N 4.78 4.76 11.78", "N 1.78 3.14 11.78", "N 0.63 5.51 10.04", "N 3.41 7.02 10.04", "N -2.17 3.99 10.03", "N -4.63 8.54 10.03", "N 5.90 2.47 10.00", "N 3.09 0.95 10.00", "Ga -3.70 6.82 9.99", "Ga 9.61 2.27 9.99", "Ga 6.82 0.76 9.98", "Ga -0.91 8.33 9.98", "Ga 4.34 5.31 9.98", "Ga 1.55 3.80 9.98"]}, "run_times": ["r²SCAN+rVV10 relaxation of the starting surface in our DFT code, with other functionals' single points (120 atoms): 1,355 s on 16 vCPUs (Intel Xeon).", "r²SCAN+rVV10 relaxations of a gas in our DFT code, with other functionals' single points, 3 runs (2 to 4 atoms): 56 to 1,851 s each on 8 vCPUs (AMD EPYC, Intel Xeon).", "relaxations with the treatment undone, on the learned potential PET-MAD-S (1.6): 26 s on 16 vCPUs (AMD EPYC 9755).", "HSE06 single points in our DFT code, from r²SCAN+rVV10's states, 2 runs (120 to 124 atoms): 38 to 81 s each on one H100.", "basin hopping on the learned potentials PET-MAD-XS and PET-MAD-S (1.6), 5 runs (124 atoms): 1,226 to 2,193 s each on 16 vCPUs (AMD EPYC, Intel Xeon).", "r²SCAN+rVV10 relaxations of a coverage's candidates in our DFT code, with other functionals' single points, 2 runs (124 atoms): 868 to 2,060 s each on 16 vCPUs (AMD EPYC, Intel Xeon 6975P-C).", "relaxations with a learned potential, and not DFT, 2 runs (124 atoms): 1 to 4 s each on one shared H100.", "r²SCAN+rVV10 relaxations of the surfaces that products leave behind, in our DFT code, with other functionals' single points (120 atoms): 1,604 s on 16 vCPUs (AMD EPYC 9755)."]}